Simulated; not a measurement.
{"formula": "Nd4O4Se3", "space_group": "Amm2", "property": "relaxed structure and formation energy", "method": {"name": "r²SCAN", "program": "our DFT code", "known_error": "On compounds of trivalent lanthanides with 4f in the core in our tests, it missed measured volumes by 1.5% and five formation enthalpies by 0.1 eV per atom on average. Its competing phases and elements may have used any of our builds. Put on one zero, their energies agreed within 0.13 meV per atom in nine of ten, but about one magnetic run in fifty ended in another state."}, "notes": ["A learned potential took the relaxation's first steps, and DFT finished it. No distortion of lower symmetry was looked for, except any that an order of spins or orbitals brings, so the crystal may be unstable against one.", "The hull is built from a list of measured and predicted phases of these elements, in the same method. Most of those were relaxed by a learned potential and then loosely by DFT, which in a few left the potential's cell as it was.", "A label such as Nd1 counts that element's sites, in the structure's order.", "The formation energy is relative to double hcp Nd, O₂ molecules and trigonal Se.", "Our list of phases has no other structure of this formula, so none was compared.", "Nd is calculated as trivalent, with its 4f electrons held in the core, so their moment and levels are left out. Its PAW file is pslibrary's, regenerated with an added f projector that was set by agreement with VASP.", "Holding 4f in the core leaves false steps in formation energy from one lanthanide to the next. In our tests against measurement, and relative to La₂O₃, the sesquioxides in plain r²SCAN are bound too weakly by 0.4 eV for each Pr, 0.25 for Nd and 0.1 for Sm, and too strongly by up to 0.1 for Tb to Er and 0.2 for Tm. Gd's and Lu's, with 4f in the valence, are 0.15 and 0.2 too weak on that scale. The steps are smaller in alloys. The energy above the hull mostly cancels these steps. A frozen 4f shell overstates the lanthanides' contraction. In our r²SCAN tests against measured cells, insulators' volumes were typically 2% too large with Pr or Nd and 1 to 2% too small with Dy to Tm, against 0.5% too large with Y, La or Lu.", "The gap in r²SCAN is typically 20 to 30% too narrow, by our tests."], "structure": {"cell": {"a": 8.494, "b": 4.016, "c": 12.955}, "sites": [["Nd", "2a", 0, 0, 0], ["Nd", "2b", 0.5, 0, 0.017], ["Nd", "4c", 0.2367, 0, 0.6827], ["O", "2a", 0, 0, 0.5875], ["O", "2b", 0.5, 0, 0.6151], ["O", "4c", 0.244, 0, 0.087], ["Se", "2a", 0, 0, 0.3112], ["Se", "4c", 0.3541, 0, 0.3551]], "relaxed_in": "r²SCAN", "before_relaxation": {"source": "a measured one from the Crystallography Open Database", "space_group": "Amm2", "cell": {"a": 8.457, "b": 3.988, "c": 12.825}, "sites": [["Nd", "2a", 0, 0, 0], ["Nd", "2b", 0.5, 0, 0.0186], ["Nd", "4c", 0.2363, 0, 0.6842], ["O", "2a", 0, 0, 0.5856], ["O", "2b", 0.5, 0, 0.6174], ["O", "4c", 0.2412, 0, 0.0876], ["Se", "2a", 0, 0, 0.3114], ["Se", "4c", 0.355, 0, 0.3566]]}}, "values": {"formation_energy_eV_per_atom": -3.022, "energy_above_hull_meV_per_atom": 0, "band_gap_eV": 1.73, "gap_is_direct": true, "least_direct_gap_eV": 1.73, "density_g_per_cm3": 6.6, "volume_Å3_per_atom": 20.09, "magnetic_order_without_4f_moments": "none", "dimensions_of_bonding": 3, "is_polar": true, "nearest_neighbours_Å": {"Nd–O": 2.31, "Se–Se": 2.48}, "neighbours": {"Nd1": "4 O (2 at 2.31 and 2 at 2.36 Å) and 2 Se at 3.16 Å [5 more Se at 4.03 to 4.08 Å]", "Nd2 and Nd3": "4 O at 2.36 to 2.40 Å and 4 Se at 3.16 to 3.29 Å", "O1": "4 Nd (2 at 2.31 and 2 at 2.36 Å)", "O2": "4 Nd (2 at 2.38 and 2 at 2.40 Å)", "O3": "4 Nd at 2.36 Å", "Se1": "2 Se at 3.06 Å and 6 Nd (2 at 3.16 and 4 at 3.29 Å)", "Se2": "2 Se at 2.48 and 3.06 Å and 4 Nd at 3.16 Å"}, "shortest_distances_of_other_pairs_Å": {"Nd–Nd": 3.69}, "lowest_mixture_of_other_formulas": [{"formula": "Nd2O2Se", "space_group": "P-3m1", "share_of_atoms": 0.909, "formation_energy_eV_per_atom": -3.303, "structure_is_from": "the Materials Project"}, {"formula": "Se", "share_of_atoms": 0.091}], "energy_above_that_mixture_meV_per_atom": -19}, "measured": ["Measured at an unlisted temperature: a = 8.457 Å, b = 3.988 Å and c = 12.825 Å (Strobel et al., Inorganic Chemistry, 2008; COD 4305046). The relaxed volume is 2.2% larger. In the measured cell, the relaxed fractional coordinates put every atom within 0.04 Å of its measured place.", "The measured optical gap is about 1.9 eV, at an unstated temperature, by diffuse reflectance, taken here to be of the form with space group Amm2 (Strobel et al., Inorganic Chemistry, 2008). The calculation holds the 4f electrons of Nd in the core, and so leaves out their levels, which may set a measured gap.", "Measured: band gap 1.87 eV (diffuse reflectance).", "Measured: density 6.76 g/cm³ (directly measured density).", "Measured: density 6.86 g/cm³ (X-ray density).", "Measured: volume 19.66 Å³/atom (293 K, diffraction)."], "notes_on_the_results": {"notes": ["Through its 4 O and 2 Se, Nd1 shares edges with 8 Nd, and corners with 6 Nd (Nd–O/Se–Nd 129 to 141°). Through its 4 O and 4 Se, Nd2 shares faces with 2 Nd, edges with 6 Nd, and corners with 6 Nd. Through its 4 O and 4 Se, Nd3 shares faces with 3 Nd, edges with 6 Nd, and corners with 7 Nd.", "The relaxed crystal is itself among the listed phases, one from the Materials Project, and the Materials Project or the COD lists a sample in its space group.", "No moments survive from a start with parallel spins.", "The band gap is direct, at the zone-boundary point k = (0.5, 0, 0). Here k is in the reciprocal axes of the conventional cell."]}, "run_times": {"relaxation_and_ground_state": ["Our DFT code, r²SCAN single point, 2 runs (11 atoms): 16 s (48 k-points, spin-polarised) and 23 s (162 k-points) on 4 vCPUs (AMD EPYC).", "Our DFT code, r²SCAN relaxation (11 atoms, 48 k-points, 7 steps): 12 s on 4 vCPUs (AMD EPYC).", "Our DFT code, r²SCAN single point with band energies, 2 runs (11 atoms, 48 k-points): 14 s (bands at 14 k-points) and 33 s (bands at 72 k-points) on 4 vCPUs (AMD EPYC).", "Together these used 6.5 vCPU-minutes."]}}